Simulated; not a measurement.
{"formula": "Ba3MgZn2", "space_group": "P4/mmm", "property": "orbital make-up of the electronic states", "method": {"name": "r²SCAN, with Löwdin's projections of the states", "program": "our DFT code", "known_error": "In our tests on 61 crystals, our DFT code and VASP agreed within 0.05 eV on a centre and 1 point on a share nine times in ten, but another choice of orbitals often changes a share by 10 to 60% of itself, and typically moves a centre by 0.1 eV, or by 0.3 for an early metal's d and 0.7 for a metal's p."}, "notes": ["Our DFT code projects the states on free atoms' orbitals, made orthogonal by Löwdin's method, and our own script averages over energy, so counts and shares are approximate.", "A shell's centre is the mean energy of the middle 80% of its filled states, over all its element's atoms, and its marks are the means around their 10% and 90% points. Its count includes its share of the bonds, so a formally empty shell has one too.", "In our tests against measurement (in arXiv:1505.05245 and arXiv:2007.11150), r²SCAN put the d states of Zn and Cd 1.6 to 3.2 eV too high.", "Energies are from the Fermi level, and states are counted down to −17 eV. A shell may have gaps between its marks, so its centre is a mean and needn't be a level. Weight in a distant band can pull a mark far out, and the centre too.", "Densities of states are of both spins, and are converged to about 5%, except beside narrow peaks and in dips. Those at the Fermi level are averaged over about 0.1 eV, so beside a steep edge they take in its tail.", "The rest of the states lies in shells that aren't named, such as most elements' outer s, or in no orbital, as between the atoms. Most metals' empty p shells aren't projected on, so their neighbours' counts and shares take in part of that weight.", "The empty d shell of Ba is projected on for the shares, and not for the counts.", "The d shell of Ba is wide enough to take in part of the neighbours' states, so its weight at the Fermi level can be too high.", "These states are calculated without spin–orbit coupling, which would split Ba 5p."], "structure": {"cell": {"a": 4.132, "c": 12.803}, "sites": [["Ba", "1a", 0, 0, 0], ["Ba", "2g", 0, 0, 0.3128], ["Mg", "1d", 0.5, 0.5, 0.5], ["Zn", "2h", 0.5, 0.5, 0.1614]], "relaxed_in": "r²SCAN", "starting_structure": "a calculated one from the Alexandria database"}, "values": {"filled_shells": {"Ba 5p": {"electrons_per_atom": 6.0, "centre_eV": -14.14, "lower_mark_eV": -14.4, "upper_mark_eV": -13.9}, "Zn 3d": {"electrons_per_atom": 10.0, "centre_eV": -7.18, "lower_mark_eV": -7.2, "upper_mark_eV": -7.1}}, "states_at_the_fermi_level_per_eV_per_atom": 0.75, "mean_states_per_eV_per_atom_in_ranges_from_the_fermi_level": {"−1.5 to 0 eV": 0.66, "−0.3 to 0 eV": 0.98, "0 to 0.3 eV": 0.69, "0 to 1.5 eV": 0.74}, "shares_at_the_fermi_level_percent": {"Ba 5d": 64, "the rest": 35}, "states_at_the_fermi_level_per_eV_per_atom_of_its_element": {"Ba 5d": 0.96, "Zn 3d": 0.005}}, "ground_state": {"method": "r²SCAN", "program": "our DFT code", "energy_above_hull_meV_per_atom": 37, "magnetic_order": "none"}, "notes_on_the_results": {"notes": ["Within 1.5 eV of the Fermi level the density of states, per eV and atom and averaged over about 0.1 eV, is highest (1.18) at −0.45 eV. It stays above half of that from −0.83 to +1.08 eV. Within 1.5 eV of the Fermi level it is lowest (0.12) at the lower end of that range."]}, "run_times": {"this_property": ["Our DFT code, r²SCAN single point with density of states, 2 runs (6 atoms, 243 k-points, 1,280-point k-mesh for the density of states): 33 to 34 s each on 4 vCPUs (AMD EPYC).", "Of these, the runs added for the analysis of the shells (methods run: r²SCAN) used 2.3 vCPU-minutes.", "Of these, the runs added for the analysis of the Fermi level (methods run: r²SCAN) used 2.2 vCPU-minutes.", "A calculation may also rest on runs that weren't added for it."]}}